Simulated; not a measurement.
{"material": "amorphous SiO₂/largely crystalline HfO₂ with an oxide layer of 50% Mg and 50% Sr, at 10.9×10¹⁴ cations/cm²", "family": "thinner and thicker dipole layers between amorphous silica and largely crystalline hafnia", "design": {"dopant": "Mg", "codopant": "Sr", "share": 50, "cations": 12}, "added_cations_1e14_per_cm2": {"Mg": 5.44, "Sr": 5.44}, "method": "Learned potentials made this structure. NEP89 quenched the two films, and PET-MAD relaxed them, and then, with every mass set to 25 u, melted the middle of the stack at 5000 K, held it at 3200 K for 4.5 ps, cooled it to 1400 K in 9 ps and then to 100 K, and relaxed it. r²SCAN at 500 eV (PAW, Γ point, dipole correction) then relaxed it for up to 12 steps, towards 0.12 eV/Å. Atoms tagged 0 stayed where the potentials put them, and those tagged 2 moved as one body. The undoped stacks' and crystalline oxides' values were calculated beforehand in the DFT code, with the same PAW files. A threshold shift is the vacuum step of a blank, which is the same stack with a layer of HfO₂, less this stack's. The blank's layer has as many cations as this one. What HSE06 adds to the blank is taken from a blank with eight. No cell was tested for whether bonds still join the silica to the hafnia.", "check_against_measurements": "At this dose the method failed its check. With La, Al and Y, mean shifts from the blank were 0.37 V off, where predicting no shift gives 0.29, though the three came out in the measured order. From the stack with no layer, which wasn't the check's zero, they were 0.20 V off. The measured values were interpolated or scaled from other doses, and the other elements and quantities are unchecked at this one. Measured with Mg alone, in other stacks: −0.2 V (Ritzenthaler et al., ICICDT 2015) and −0.5 V (Sato et al., VLSI Symposium 2008), both at unknown doses. Measured with Sr alone, in other stacks: the most negative of five caps of unknown dose (Kirsch et al., Applied Physics Letters, 2008), whose shifts were 0.25 to 0.6 V in size (Sivasubramani et al., VLSI Symposium 2007).", "limits": "There is no silicon channel, gate metal or fixed charge, and the layer was put at the interface by hand. The potentials have no explicit long-range electrostatics. PET-MAD's energies favour large dipoles more than r²SCAN's do, so it probably exaggerates differences between layers. The slab's free faces can set its gap. The melt's height is fixed by an assumed volume for each oxide, which the added thickness mostly repeats.", "note": "This is one small glass. Its step scatters from glass to glass by 0.6 to 1.2 V, depending on the layer, so only the mean of many is a prediction. A state's shares are as the DFT code divides it among the atoms, and another division would give other shares.", "zero_of_the_shifts": "The blank only adds HfO₂ to HfO₂, which should shift nothing, yet its vacuum step lies 0.41 ± 0.05 V from that of the stack with no layer, for an unknown cause. So the zero of these shifts is unsure by about that much, and those from the blank were mostly more negative than the measured ones.", "threshold_shift_of_all_cells_V": {"mean": -1.234, "standard_error": 0.091, "cells": 128, "mean_from_the_stack_with_no_layer": -0.824}, "r2SCAN": {"vacuum_step_hafnia_less_silica_eV": -0.755, "slab_gap_eV": 4.239, "highest_filled_state_shares": {"O": 0.95, "Si": 0.02, "Hf": 0.0, "Mg": 0.01, "Sr": 0.02}, "lowest_empty_state_shares": {"O": 0.39, "Si": 0.0, "Hf": 0.6, "Mg": 0.0, "Sr": 0.01}, "threshold_shift_V": -1.037, "largest_force_left_eV_per_angstrom": 0.078, "dopants": {"Mg": {"effective_coordination_number": 4.08, "oxygen_bond_angstrom": 2.027, "share_of_its_oxygens_on_Si": 0.7, "share_of_its_oxygens_on_Hf": 0.25}, "Sr": {"effective_coordination_number": 5.06, "oxygen_bond_angstrom": 2.519, "share_of_its_oxygens_on_Si": 0.68, "share_of_its_oxygens_on_Hf": 0.36}}, "Si_O_Si_bridges": 40, "oxygens_on_one_Si": 16, "O_O_bonds": 0}, "structure_from_the_learned_potentials": {"cell_angstrom": [10.5, 10.5, 30.0], "elements": "O O O O O O Si Si Si O O O Si O Si Si Si Si O O O O O Si O O O Si O O Si O O O Si O O O Si O O Si O O O O O Si Si O Si O O O O O Si O O Si O Si O Si Si Si O O Si O O O O Hf Hf O Hf Hf O O Hf O O O Hf O O O O O O O Hf O Hf O O O O O Hf Hf O O O Hf Hf Hf O Hf O Hf O O O Hf O Hf O O O O O Hf O O O O O Hf O O Hf O Hf O O O Hf O O Hf Hf O Mg O Sr O O Sr O Mg Mg O Mg O Sr Sr Mg Sr O O O O Mg O O Sr", "tags": "110011000000110100011000011101011011011011000001000010111000010101010111122221121222212121222121212221222112111121121212212111122212111111112212111111111111111111111111", "positions_angstrom": [[0.38, 4.904, 14.738], [3.429, 5.453, 10.968], [2.245, 6.961, 6.177], [9.739, 0.756, 5.39], [2.569, 2.351, 11.545], [6.264, 10.295, 10.749], [4.377, 3.445, 6.958], [8.325, 4.834, 6.738], [2.793, 5.748, 7.105], [3.972, 4.904, 6.326], [1.731, 2.239, 9.028], [9.006, 8.667, 5.718], [6.387, 5.957, 13.414], [9.962, 7.421, 14.601], [6.05, 4.673, 8.966], [8.576, 1.038, 12.992], [5.438, 9.182, 6.794], [8.047, 7.608, 6.515], [8.058, 1.578, 7.161], [5.307, 2.798, 12.037], [4.238, 7.939, 10.538], [2.16, 9.079, 7.927], [0.265, 2.458, 6.967], [9.608, 6.411, 8.749], [4.755, 3.789, 8.518], [6.888, 3.975, 10.19], [0.75, 6.325, 12.416], [0.277, 0.083, 11.231], [3.973, 8.956, 6.119], [9.474, 4.412, 12.398], [6.451, 1.424, 7.039], [7.777, 2.094, 11.959], [1.137, 2.651, 16.029], [10.213, 9.863, 7.597], [10.375, 5.252, 11.473], [0.871, 4.251, 10.616], [1.187, 9.284, 5.52], [5.625, 6.115, 9.496], [3.149, 0.76, 11.622], [9.506, 5.06, 7.851], [9.5, 6.133, 10.335], [1.618, 4.1, 15.551], [5.422, 9.258, 8.438], [1.712, 4.614, 7.577], [3.032, 2.526, 6.844], [6.487, 8.022, 6.388], [5.645, 2.652, 6.326], [4.028, 6.488, 9.906], [9.346, 2.083, 6.301], [3.34, 6.514, 8.418], [2.411, 8.58, 6.392], [6.914, 4.845, 7.585], [9.465, 1.885, 14.009], [8.411, 7.38, 8.124], [0.291, 9.497, 10.023], [0.128, 1.65, 10.854], [1.312, 2.709, 10.521], [0.404, 7.352, 8.521], [8.251, 6.157, 5.802], [1.647, 2.975, 7.599], [6.047, 0.08, 6.235], [0.617, 6.445, 14.096], [5.942, 1.275, 8.572], [6.775, 3.383, 11.717], [10.173, 9.781, 5.976], [5.306, 0.08, 9.504], [8.738, 3.546, 5.817], [3.837, 0.468, 10.147], [0.667, 8.96, 8.541], [6.852, 6.132, 14.956], [9.498, 10.37, 12.208], [4.053, 0.384, 12.878], [5.783, 7.0, 20.17], [2.005, 4.386, 23.078], [9.002, 4.38, 23.084], [0.254, 0.244, 22.786], [0.259, 6.969, 24.179], [7.254, 8.352, 20.486], [7.269, 1.682, 18.684], [7.256, 5.495, 22.799], [8.968, 0.316, 18.863], [7.256, 0.246, 22.793], [5.508, 5.826, 24.61], [0.238, 2.966, 22.595], [3.755, 1.716, 24.179], [3.425, 6.456, 19.394], [2.003, 0.576, 24.596], [5.479, 1.616, 20.433], [5.502, 3.014, 24.563], [1.993, 9.025, 20.693], [2.014, 8.269, 24.542], [3.772, 8.218, 22.59], [0.25, 1.718, 24.178], [8.193, 3.361, 15.932], [3.763, 6.972, 24.178], [2.933, 3.963, 14.592], [9.009, 8.267, 24.556], [0.644, 6.542, 19.308], [2.009, 5.83, 24.602], [1.997, 3.016, 24.545], [5.509, 9.631, 23.074], [0.054, 8.116, 20.46], [9.005, 0.571, 24.604], [3.758, 0.246, 22.784], [5.513, 8.268, 24.554], [7.267, 2.847, 20.422], [5.459, 0.376, 18.753], [5.508, 4.38, 23.086], [4.002, 9.345, 18.892], [3.682, 2.583, 20.466], [0.205, 3.962, 18.922], [5.315, 5.276, 19.212], [5.5, 0.571, 24.601], [5.519, 0.84, 16.833], [3.761, 3.92, 18.916], [7.253, 1.718, 24.186], [5.528, 9.404, 21.01], [9.004, 9.63, 23.076], [7.345, 0.204, 13.634], [9.012, 5.824, 24.608], [3.763, 2.967, 22.597], [8.864, 0.573, 16.878], [3.76, 5.493, 22.794], [1.967, 0.003, 18.948], [5.487, 4.103, 20.959], [7.316, 4.437, 19.09], [9.047, 4.105, 20.981], [8.996, 3.014, 24.561], [7.251, 2.964, 22.6], [2.007, 9.635, 23.07], [9.003, 9.452, 20.962], [0.255, 5.492, 22.793], [3.962, 8.136, 20.41], [1.993, 4.11, 20.875], [0.25, 2.604, 20.48], [8.95, 1.611, 20.541], [8.932, 6.153, 17.435], [0.328, 1.26, 18.868], [2.005, 5.013, 18.964], [8.789, 6.965, 20.365], [0.253, 8.217, 22.593], [7.261, 6.971, 24.185], [9.199, 5.366, 19.184], [7.262, 8.216, 22.595], [8.911, 3.847, 14.107], [1.772, 10.35, 11.86], [7.875, 8.46, 14.581], [1.992, 1.485, 20.765], [2.036, 7.012, 14.636], [0.54, 7.801, 16.874], [1.994, 5.07, 16.876], [5.899, 0.815, 12.409], [3.815, 4.152, 12.479], [7.04, 4.512, 12.888], [9.839, 1.976, 15.97], [4.77, 5.794, 13.324], [3.086, 7.703, 12.511], [6.862, 8.011, 10.428], [7.463, 5.14, 16.587], [4.101, 5.878, 15.653], [6.908, 7.274, 12.65], [10.432, 9.211, 18.824], [7.204, 9.542, 18.876], [1.926, 10.007, 17.078], [7.239, 1.768, 16.68], [5.662, 5.48, 17.335], [3.521, 1.327, 18.704], [3.236, 1.203, 15.981]]}, "structure_after_r2SCAN": {"cell_angstrom": [10.5, 10.5, 30.0], "elements": "O O O O O O Si Si Si O O O Si O Si Si Si Si O O O O O Si O O O Si O O Si O O O Si O O O Si O O Si O O O O O Si Si O Si O O O O O Si O O Si O Si O Si Si Si O O Si O O O O Hf Hf O Hf Hf O O Hf O O O Hf O O O O O O O Hf O Hf O O O O O Hf Hf O O O Hf Hf Hf O Hf O Hf O O O Hf O Hf O O O O O Hf O O O O O Hf O O Hf O Hf O O O Hf O O Hf Hf O Mg O Sr O O Sr O Mg Mg O Mg O Sr Sr Mg Sr O O O O Mg O O Sr", "tags": "110011000000110100011000011101011011011011000001000010111000010101010111122221121222212121222121212221222112111121121212212111122212111111112212111111111111111111111111", "positions_angstrom": [[0.413, 4.702, 14.483], [3.406, 5.464, 10.919], [2.245, 6.961, 6.177], [9.739, 0.756, 5.39], [2.522, 2.345, 11.523], [6.245, 10.316, 10.764], [4.377, 3.445, 6.958], [8.325, 4.834, 6.738], [2.793, 5.748, 7.105], [3.972, 4.904, 6.326], [1.731, 2.239, 9.028], [9.006, 8.667, 5.718], [6.382, 6.058, 13.37], [9.861, 7.173, 14.424], [6.05, 4.673, 8.966], [8.591, 1.004, 12.942], [5.438, 9.182, 6.794], [8.047, 7.608, 6.515], [8.058, 1.578, 7.161], [5.319, 2.83, 12.016], [4.249, 7.951, 10.517], [2.16, 9.079, 7.927], [0.265, 2.458, 6.967], [9.608, 6.411, 8.749], [4.755, 3.789, 8.518], [6.905, 3.963, 10.164], [0.714, 6.237, 12.242], [0.238, 0.064, 11.214], [3.973, 8.956, 6.119], [9.403, 4.305, 12.258], [6.451, 1.424, 7.039], [7.769, 2.115, 11.991], [1.288, 2.43, 15.659], [10.213, 9.863, 7.597], [10.301, 5.176, 11.359], [0.808, 4.221, 10.49], [1.187, 9.284, 5.52], [5.639, 6.119, 9.498], [3.113, 0.776, 11.612], [9.506, 5.06, 7.851], [9.419, 6.121, 10.308], [1.711, 3.911, 15.222], [5.422, 9.258, 8.438], [1.712, 4.614, 7.577], [3.032, 2.526, 6.844], [6.487, 8.022, 6.388], [5.645, 2.652, 6.326], [4.045, 6.5, 9.889], [9.346, 2.083, 6.301], [3.34, 6.514, 8.418], [2.411, 8.58, 6.392], [6.914, 4.845, 7.585], [9.688, 1.725, 13.841], [8.411, 7.38, 8.124], [0.3, 9.469, 10.021], [0.091, 1.623, 10.817], [1.273, 2.688, 10.5], [0.404, 7.352, 8.521], [8.251, 6.157, 5.802], [1.647, 2.975, 7.599], [6.047, 0.08, 6.235], [0.561, 6.28, 13.892], [5.942, 1.275, 8.572], [6.792, 3.43, 11.718], [10.173, 9.781, 5.976], [5.297, 0.081, 9.507], [8.738, 3.546, 5.817], [3.823, 0.464, 10.153], [0.667, 8.96, 8.541], [6.745, 6.192, 14.944], [9.394, 10.298, 12.088], [4.017, 0.441, 12.887], [5.783, 6.522, 19.614], [1.98, 3.845, 22.616], [8.977, 3.839, 22.623], [0.228, -0.296, 22.325], [0.234, 6.428, 23.718], [7.236, 7.848, 20.022], [7.261, 1.199, 18.183], [7.231, 4.954, 22.338], [8.938, -0.161, 18.394], [7.231, -0.295, 22.332], [5.483, 5.285, 24.149], [0.213, 2.425, 22.134], [3.73, 1.176, 23.718], [3.42, 5.951, 18.986], [1.978, 0.036, 24.135], [5.483, 1.097, 19.954], [5.477, 2.473, 24.102], [1.996, 8.541, 20.23], [1.988, 7.728, 24.081], [3.747, 7.678, 22.129], [0.225, 1.177, 23.717], [8.225, 3.029, 15.674], [3.738, 6.431, 23.717], [3.008, 3.947, 14.268], [8.984, 7.726, 24.095], [0.626, 6.071, 18.955], [1.984, 5.289, 24.141], [1.972, 2.475, 24.084], [5.484, 9.09, 22.613], [0.033, 7.655, 20.044], [8.98, 0.03, 24.142], [3.733, -0.295, 22.323], [5.488, 7.727, 24.092], [7.245, 2.336, 19.946], [5.465, -0.135, 18.261], [5.483, 3.84, 22.625], [4.015, 8.802, 18.366], [3.669, 2.047, 20.009], [0.183, 3.504, 18.455], [5.268, 4.739, 18.793], [5.475, 0.03, 24.14], [5.552, 0.284, 16.34], [3.682, 3.4, 18.502], [7.228, 1.177, 23.725], [5.514, 8.9, 20.536], [8.979, 9.09, 22.616], [7.344, 0.302, 13.712], [8.986, 5.283, 24.146], [3.738, 2.426, 22.136], [8.875, 0.076, 16.386], [3.735, 4.952, 22.333], [1.928, -0.451, 18.471], [5.445, 3.562, 20.502], [7.294, 3.979, 18.694], [9.043, 3.577, 20.526], [8.971, 2.474, 24.1], [7.226, 2.423, 22.14], [1.982, 9.094, 22.609], [8.965, 8.969, 20.499], [0.23, 4.951, 22.332], [3.955, 7.658, 19.932], [1.943, 3.583, 20.453], [0.219, 2.126, 20.002], [8.936, 1.101, 20.058], [8.88, 5.768, 17.097], [0.289, 0.854, 18.295], [1.978, 4.548, 18.594], [8.781, 6.484, 19.973], [0.228, 7.676, 22.132], [7.236, 6.43, 23.724], [9.174, 4.897, 18.784], [7.237, 7.675, 22.134], [9.139, 3.648, 14.013], [1.737, 10.357, 11.862], [7.899, 8.479, 14.711], [1.942, 0.969, 20.245], [1.953, 6.865, 14.468], [0.551, 7.334, 16.588], [2.004, 4.858, 16.559], [5.89, 0.866, 12.416], [3.85, 4.212, 12.43], [7.0, 4.61, 12.83], [10.005, 1.645, 15.85], [4.763, 5.948, 13.213], [3.006, 7.683, 12.43], [6.89, 8.036, 10.445], [7.382, 4.779, 16.261], [4.088, 5.94, 15.526], [6.983, 7.369, 12.659], [10.461, 8.794, 18.419], [7.214, 9.03, 18.384], [1.928, 9.608, 16.598], [7.256, 1.3, 16.102], [5.529, 4.761, 16.904], [3.547, 0.813, 18.242], [3.275, 0.849, 15.55]]}, "run_times": ["melt and quench of 2 cells with the learned potential PET-MAD, 64 runs (168 atoms): 3,238 to 5,884 s each on 4 vCPUs (AMD EPYC, Intel Xeon).", "r²SCAN relaxation, 128 runs (168 atoms): 125 to 979 s each on 16 vCPUs (AMD EPYC, Intel Xeon).", "HSE06 single point, 4 runs (168 atoms): 448 to 914 s each on 16 vCPUs (AMD EPYC, Intel Xeon)."]}